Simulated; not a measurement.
{"formula": "LaRu4Sb12", "space_group": "Im-3", "property": "relaxed structure and ground state", "method": {"name": "r²SCAN+rVV10", "program": "dft", "spin_orbit_shift_from": {"band gap": "r²SCAN+rVV10+SOC", "formation energy": "r²SCAN+rVV10+SOC"}, "in_general": "The crystal is relaxed with density functional theory in a plane-wave PAW code, using r²SCAN+rVV10, with spin. That is r²SCAN, a meta-GGA functional, with the nonlocal rVV10 term for dispersion forces. DFT starts from a learned potential's guess (PET-MAD or PET-OMat) where that lies near the starting structure, and from the starting structure too where the guess goes far. A few collinear magnetic orders are tried wherever a moment survives, and the relaxation keeps the starting symmetry unless such an order lowers it. All this is at 0 K, for perfectly ordered crystals, without zero-point energy, spin–orbit coupling or a Hubbard U."}, "structure": {"cell": {"a": 9.301}, "sites": [["La", "2a", 0, 0, 0], ["Ru", "8c", 0.25, 0.25, 0.25], ["Sb", "24g", 0, 0.1582, 0.3415]], "relaxed_in": "r²SCAN+rVV10", "starting_structure": "a calculated one from the Materials Project", "before_relaxation": {"space_group": "Im-3", "cell": {"a": 9.337}, "sites": [["La", "2a", 0, 0, 0], ["Ru", "8c", 0.25, 0.25, 0.25], ["Sb", "24g", 0, 0.1586, 0.3412]]}}, "values": {"volume_Å3_per_atom": 23.67, "density_g_per_cm3": 8.27, "formation_energy_eV_per_atom": -0.423, "cohesive_energy_eV_per_atom": 4.22, "band_gap_eV": 0.0, "formation_energy_with_spin_orbit_eV_per_atom": -0.421, "band_gap_with_spin_orbit_eV": 0.0, "magnetic_order": "none"}, "notes_on_the_results": {"notes": ["Relaxed LaRu₄Sb₁₂: space group Im-3, 17 atoms in the primitive cell, 23.67 Å³ per atom, 8.27 g/cm³", "Neighbours: La has 12 Sb at 3.50 Å [distorted icosahedron]. Ru has 6 Sb at 2.62 Å [octahedron, angles 84 to 96°]. Sb has 2 Ru at 2.62 Å (125° apart), 2 Sb at 2.94 and 2.95 Å and 1 La at 3.50 Å.", "Formation energy: −0.423 eV per atom, from double hcp La (space group P6_3/mmc), hcp Ru (space group P6_3/mmc) and rhombohedral Sb (space group R-3m).", "Magnetism: no moments survive from a start with parallel spins.", "Band gap (r²SCAN+rVV10): none, so it is a metal. Its Fermi level lies about 0.8 eV below a gap of about 0.4 eV, with 1 hole between them for every 17 atoms. The density of states at the Fermi level, averaged over about 0.1 eV, is 0.48 per eV per atom.", "In r²SCAN+rVV10 it is a metal with spin–orbit coupling and without it. The coupling raises the density of states at the Fermi level by 0.02 per eV per atom, to 0.50.", "In r²SCAN+rVV10 the coupling raises the formation energy by 0.002 eV per atom, to −0.421."]}, "run_times": {"this_calculation": ["r²SCAN+rVV10 single point, 2 runs (17 atoms): 13 s (5×5×5 k-mesh, light settings) and 30 s (3×3×3 k-mesh, spin-polarised) on 4 vCPUs (Intel Xeon).", "r²SCAN+rVV10 single point, 2 runs (17 atoms): 7 s (6×6×6 k-mesh) and 7 s (5×5×5 k-mesh, spin-polarised, light settings) on 16 vCPUs (AMD EPYC).", "r²SCAN+rVV10 relaxation (17 atoms, 5×5×5 k-mesh, 5 steps): 16 s on 16 vCPUs (AMD EPYC).", "r²SCAN+rVV10 single point with band energies (17 atoms, 5×5×5 k-mesh, bands at 35 k-points): 15 s on 16 vCPUs (Intel Xeon).", "r²SCAN+rVV10 single point with density of states (17 atoms, 4×4×4 k-mesh, 8×8×8 k-mesh for the density of states): 19 s on 16 vCPUs (Intel Xeon).", "r²SCAN+rVV10+SOC single point with density of states (17 atoms, 4×4×4 k-mesh, 8×8×8 k-mesh for the density of states): 62 s on 16 vCPUs (Intel Xeon).", "Together these used 36 vCPU-minutes."]}}